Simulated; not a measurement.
{"formula": "CsTl2UCl6", "space_group": "R3", "property": "electric field gradients and quadrupole couplings", "method": {"name": "r²SCAN+U (U = 1 eV on uranium)", "program": "dft", "known_error": "In our tests on 74 crystals, none a known magnet or with a U, 83 quadrupole couplings lay typically 10% from the measured ones, but small ones can be far off, and in four salts with nearly degenerate d orbitals Fe's Mössbauer splittings were mostly 1.6 to 3 times too large."}, "notes": ["The gradients are for atoms at rest. Vzz is the tensor's principal value of largest size. A coupling is the size of eQVzz/h, for the isotope's tabulated quadrupole moment Q (Stone, IAEA, INDC(NDS)-0833, 2021). A site's number counts its element's sites in the structure's order.", "Spin–orbit coupling is left out, which can move the gradients at and beside Tl and U. In our tests it moved some heavy elements' by next to nothing, and Bi's in Bi₂Se₃ by over half.", "We haven't compared a gradient at Tl1 and Tl2 with measurement, so the known error doesn't cover it.", "The gradients are those of the magnetic state, whose order, uneven filling of the orbitals or slight distortion can give a site a gradient or an asymmetry that the structure's symmetry forbids. Where it makes a site's atoms differ, the largest is given. An NQR line leaves out the hyperfine field of that order, which would split it.", "The remaining notes are on the crystal's structure and ground state.", "The ground state's moments on uranium are the spins alone, without the orbital moments that spin–orbit coupling brings. The real moments on uranium, and their order, may be quite different, or they may vanish.", "In our tests on UO₂, CeO₂ and CeF₃, the gap in r²SCAN+U was about 1 to 3 eV too narrow (against the measured gaps in Chen and Kaltsoyannis, J. Phys. Chem. C 126, 11426, 2022; Lukens et al., Chemical Science, 2023; and Itoh et al., Journal of Luminescence, 2009).", "With spin–orbit coupling a gap in r²SCAN+U is usually too narrow, so it needn't be nearer the real one than the gap without.", "r²SCAN+U can choose the wrong magnetic order, or give one to a crystal that really has none."], "caution": "Some of these results are doubtful; see the notes after them.", "values": {"sites": {"Cs": {"Vzz_1e21_V_per_m2": 3.92, "asymmetry": 0.0, "isotope": "133Cs", "quadrupole_coupling_size_MHz": 0.325, "highest_NQR_line_MHz": 0.07}, "Tl1": {"Vzz_1e21_V_per_m2": 4.83, "asymmetry": 0.0}, "Tl2": {"Vzz_1e21_V_per_m2": -1.11, "asymmetry": 0.0}, "U": {"Vzz_1e21_V_per_m2": null}, "Cl1": {"Vzz_1e21_V_per_m2": 2.5, "asymmetry": 0.97, "isotope": "35Cl", "quadrupole_coupling_size_MHz": 4.94, "highest_NQR_line_MHz": 2.83}, "Cl2": {"Vzz_1e21_V_per_m2": -2.69, "asymmetry": 0.34, "Vzz_axis": "at 88° to its shortest bond (to U)", "isotope": "35Cl", "quadrupole_coupling_size_MHz": 5.32, "highest_NQR_line_MHz": 2.71}}}, "structure": {"cell": {"a": 8.047, "c": 20.438}, "sites": [["Cs", "3a", 0, 0, 0], ["Tl", "3a", 0, 0, 0.2083], ["Tl", "3a", 0, 0, 0.7233], ["U", "3a", 0, 0, 0.5165], ["Cl", "9b", 0.0544, 0.3552, 0.114], ["Cl", "9b", 0.0844, 0.6944, 0.2719]], "relaxed_in": "r²SCAN+U (U = 1 eV on uranium)", "starting_structure": "a calculated one from the Alexandria database"}, "ground_state": {"method": "r²SCAN+U", "program": "dft", "energy_above_hull_meV_per_atom": 43, "magnetic_order": "ferromagnetic", "kind_of_order_is_decided_in_this_method": false}, "notes_on_the_results": {"notes": ["In 10²¹ V/m², Vzz comes out as +0.03 (asymmetry 0.00) at U. That isn't given as a value, since the f shell may be partly filled, and this calculation can't be relied on for which of its orbitals are filled.", "By Löwdin's projections, Cl1's p orbital along the axis of Vzz holds 1.77 electrons, and the two across it 1.84 each on average; Cl2's p orbital along the axis of Vzz holds 1.86 electrons, and the two across it 1.79 each on average. These counts move charge from anions to cations, so they compare only between sites with like neighbours, and to about 0.03 electron. In our tests an imbalance of under 0.2 electron followed the gradient poorly.", "Where the asymmetry is near 1, Vzz's sign and axis say little.", "The remaining notes are on the crystal's structure and ground state.", "The magnetic order is undecided, since the lowest states are too close to rank with confidence. The spins lie 8.0 Å or more apart and hardly couple, so they would be paramagnetic at all but the lowest temperatures.", "The electrons with a U may settle in several states, and this is the lowest that a search found in this cell."]}, "run_times": {"this_property": ["r²SCAN+U single point with electric field gradients (10 atoms, 128 k-points, spin-polarised): 35 s on 16 vCPUs (Intel Xeon).", "r²SCAN+U single point (10 atoms, 128 k-points, spin-polarised): 55 s on 16 vCPUs (Intel Xeon).", "Together these used 24 vCPU-minutes."]}}